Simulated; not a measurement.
{"material": "amorphous Hf₈₂Zr₁₀La₈ oxynitride with 42% N", "nominal_atomic_percent": {"Hf": 31.3, "La": 3.05, "N": 25.97, "O": 35.86, "Zr": 3.82}, "how_its_cells_were_made": "The learned potential PET-MAD-S 1.6 cooled 6 melts of about 99 atoms (starting temperature 4500 K) at 98 to 99 K/ps, with its pressure corrected to DFT's, to 45% of their starting temperature, and then to 300 K in a few ps. VASP, in r²SCAN+rVV10 without spin, then relaxed each glass's atoms and volume at 0 K. Springs kept the hot anions from pairing. So fast a quench leaves more disorder than a real glass has, and the composition may really crystallise or unmix.", "cell": "Number 3 of 6. One cell's values scatter about the glass's.", "atoms_in_the_cell": {"Hf": 31, "La": 3, "N": 25, "O": 35, "Zr": 3}, "structure": {"method": "A learned potential's quench, last relaxed in r²SCAN+rVV10 by our DFT code.", "cubic_cell_side_angstrom": 10.757, "positions_angstrom": {"Hf": [[1.42, 10.1, 8.5], [4.21, 6.55, 6.86], [10.61, 4.65, 4.85], [8.39, 7.98, 1.29], [5.49, 9.81, 0.15], [8.47, 0.08, 10.09], [4.93, 4.07, 4.96], [2.09, 2.52, 2.77], [9.31, 2.36, 7.65], [3.52, 1.38, 10.14], [3.06, 8.06, 10.25], [9.01, 10.03, 6.61], [5.91, 1.92, 7.29], [2.56, 2.91, 6.61], [0.87, 6.09, 7.71], [8.02, 2.58, 4.76], [6.05, 6.37, 9.65], [9.7, 2.96, 1.99], [7.5, 5.15, 2.4], [1.04, 8.4, 5.49], [7.86, 5.35, 7.02], [0.43, 0.69, 4.85], [3.62, 4.26, 9.12], [6.59, 3.01, 10.25], [6.35, 8.77, 7.65], [0.44, 10.75, 0.93], [9.88, 8.23, 9.01], [4.01, 10.52, 5.98], [3.99, 4.91, 1.54], [8.71, 10.49, 3.01], [8.82, 7.57, 4.49]], "La": [[5.49, 7.99, 3.79], [5.34, 1.49, 2.76], [0.67, 6.81, 2.0]], "N": [[7.46, 9.79, 0.69], [2.05, 10.31, 6.33], [7.62, 8.72, 3.19], [3.41, 10.12, 9.6], [9.7, 1.64, 3.82], [3.8, 4.49, 6.93], [10.69, 6.65, 5.1], [9.2, 3.74, 6.23], [2.38, 2.54, 8.54], [6.29, 6.62, 7.6], [7.51, 6.34, 0.36], [5.53, 8.33, 9.56], [4.55, 8.9, 1.6], [4.98, 2.6, 8.95], [9.55, 6.17, 8.23], [4.4, 1.92, 5.85], [7.92, 3.61, 1.03], [8.16, 9.47, 8.5], [10.62, 8.85, 7.23], [10.0, 9.64, 4.7], [3.83, 3.57, 3.19], [1.42, 8.02, 9.11], [9.05, 6.54, 2.68], [10.35, 10.11, 9.9], [2.95, 3.45, 0.37]], "O": [[6.49, 3.5, 3.71], [4.71, 8.55, 6.22], [4.71, 6.04, 4.98], [6.57, 3.65, 6.31], [7.41, 4.51, 8.99], [9.98, 7.16, 0.07], [7.62, 8.74, 5.96], [7.9, 1.26, 6.5], [3.24, 0.96, 1.61], [2.09, 8.28, 3.7], [4.32, 10.32, 4.02], [1.33, 0.32, 3.06], [5.61, 1.27, 0.34], [7.72, 1.75, 9.05], [10.56, 4.51, 0.73], [8.95, 4.06, 3.57], [1.41, 0.97, 10.08], [1.56, 4.99, 9.17], [5.23, 4.67, 10.64], [1.69, 2.29, 4.8], [0.82, 4.16, 3.11], [9.96, 3.29, 9.28], [7.2, 0.86, 3.85], [9.26, 0.97, 1.21], [2.27, 7.13, 6.59], [1.09, 4.42, 6.45], [1.76, 9.09, 0.96], [3.92, 6.34, 9.04], [0.69, 2.13, 1.31], [10.03, 9.27, 1.87], [7.67, 6.08, 5.14], [10.49, 0.93, 6.94], [2.88, 6.47, 1.03], [5.6, 5.86, 2.43], [5.55, 10.69, 7.41]], "Zr": [[2.92, 9.71, 2.53], [9.13, 5.24, 10.21], [1.05, 3.15, 10.2]]}}, "density": {"method": "The volume that VASP's r²SCAN+rVV10 gave after the learned potential's quench.", "known_error": "It was 4% from the measured density (root mean square) in 45 oxide glasses and dense films.", "g_per_cm3": 9.52}, "thermal_conductivity": {"method": "Calculated by the harmonic theory of Allen and Feldman, in r²SCAN+rVV10 without spin, by our plane-wave PAW DFT code. That relaxed the cell's atoms again at its volume, to 0.003 eV/Å, and found its force constants by perturbation theory, at 500 eV and Γ. They were interpolated to 4×4×4 wavevectors, with the long-ranged forces of the Born charges. A mode's diffusivity sums its couplings to the others by the heat flux, and we gave that sum's delta function a Gaussian's standard deviation of 1.1 meV, which is four spacings of the lower half of the modes. The modes have Bose–Einstein statistics, and the structure is frozen at every temperature. Anharmonicity, the long free paths of sound waves, any electrons' heat and a film's interfaces are left out.", "known_error": "It usually reads low, and it failed its check on films. For about 55 bulk oxide glasses at room temperature, it gave a median 0.8 of the measured value, and 0.65 to 1.1 for eight in ten. About a quarter of those were measured as diffusivities, which we multiplied by our own heat capacities. For 19 oxide and nitride films the median was 0.8 too, but that range was 0.5 to 1.6, and it predicted the changes between one laboratory's films no better than assuming none. In–Zn and In–Ga–Zn oxides read 0.45 to 0.75, and no oxide of Hf or Zr could be checked. Other temperatures are nearly unchecked, and the cold values can be much lower still, as Si₃N₄'s was at 100 K.", "at_300_k_w_per_m_k": 0.843, "along_x_y_and_z_at_300_k_w_per_m_k": [0.867, 0.869, 0.792], "by_temperature_w_per_m_k": {"100 K": 0.42, "150 K": 0.574, "200 K": 0.692, "250 K": 0.78, "300 K": 0.843, "400 K": 0.922, "500 K": 0.966, "600 K": 0.992}}, "dielectric_response": {"method": "Perturbation theory in r²SCAN+rVV10 by our DFT code, on a shifted 2×2×2 mesh, with the ions' part from the harmonic modes at Γ. One soft mode can dominate that part in a cell.", "known_error": "These weren't themselves checked against measurements. In 356 oxide cells both constants were a median 2% above those of a method in VASP, whose static constant erred by about 25% against measured oxides. That one was 1.6 to 1.8 times too high for five of nine films with much La or Zr, and only 0.4 to 0.6 of the four highest measured constants, those of Nb₂O₅, SrTa₂O₆, LaLuO₃ and a bismuth borate.", "electronic_dielectric_constant": 5.97, "static_dielectric_constant": 27.1, "mean_born_charges_e": {"Hf": 4.91, "La": 4.47, "N": -3.37, "O": -2.76, "Zr": 5.09}}, "run_times": ["r²SCAN+rVV10 relaxation, perturbation theory with a field and Allen–Feldman sums in our DFT code (97 atoms): 836 s on 16 vCPUs (AMD EPYC)."]}